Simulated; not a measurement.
{"formula": "RbNa2Cd2F7", "space_group": "I4/mmm", "property": "band gap", "method": {"name": "HSE06, without phonons or spin–orbit coupling, but for the values that name the coupling", "program": "dft"}, "notes": ["Coordinates of k are in the reciprocal axes of the conventional cell."], "values": {"band_gap_eV": 5.39, "gap_type": "indirect", "valence_top_at": "zone-boundary point k = (0.5, 0.5, 0.5)", "conduction_bottom_at": "Γ", "least_direct_gap_eV": 6.94, "least_direct_gap_at": "Γ", "band_gap_with_spin_orbit_eV": 5.38}, "structure": {"cell": {"a": 4.469, "c": 18.592}, "sites": [["Rb", "2a", 0, 0, 0], ["Na", "4d", 0, 0.5, 0.25], ["Cd", "4e", 0, 0, 0.383], ["F", "2b", 0, 0, 0.5], ["F", "4e", 0, 0, 0.2638], ["F", "8g", 0, 0.5, 0.1202]], "relaxed_in": "r²SCAN", "starting_structure": "a calculated one from the Alexandria database"}, "ground_state": {"method": "r²SCAN", "program": "dft", "energy_above_hull_meV_per_atom": 26, "band_gap_eV": 4.1, "magnetic_order": "none"}, "notes_on_the_results": {"notes": ["The gap with spin–orbit coupling is HSE06's, less the 0.01 eV that the coupling takes from the gap in r²SCAN on this structure."], "on_the_method": {"known_error": "In our tests on ten ionic halides to which it gave 4 to 6 eV, HSE06 was 1.1 to 2.6 eV narrower than the measured band gap."}}, "run_times": {"this_property": ["HSE06 single point with band energies (12 atoms, 25 k-points, bands at 3 k-points): 6 s on 16 vCPUs (AMD EPYC).", "r²SCAN+SOC single point with band energies (12 atoms, 75 k-points, with a search for the band edges over many further k-points): 5 s on 16 vCPUs (AMD EPYC).", "Together these used 2.9 vCPU-minutes.", "Of these, the runs added for a study of the band edges with spin–orbit coupling (methods run: r²SCAN+SOC) used 80 vCPU-seconds.", "A calculation may also rest on runs that weren't added for it."]}}